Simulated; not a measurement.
{"formula": "LaPt2B2C", "space_group": "I4/mmm", "property": "relaxed structure and formation energy", "method": {"name": "r²SCAN", "program": "our DFT code", "known_error": "On alloys and other crystals with few anions or none in our tests, it missed measured formation enthalpies by 0.05 eV per atom and volumes by 1.5% on average. Its competing phases and elements may have used any of our builds. Put on one zero, their energies agreed within 0.13 meV per atom in nine of ten, but about one magnetic run in fifty ended in another state."}, "notes": ["A learned potential took the relaxation's first steps, and DFT finished it. No distortion of lower symmetry was looked for, except any that an order of spins or orbitals brings, so the crystal may be unstable against one.", "The values with spin–orbit coupling rest on a further run, with no atom moved. All the others leave it out. In our tests on six compounds, our DFT code and VASP differed by 0.01 eV per atom on average in the coupling's effect on the formation energy.", "The hull is built from a list of measured and predicted phases of these elements, in the same method. Most of those were relaxed by a learned potential and then loosely by DFT, which in a few left the potential's cell as it was.", "In our tests the cohesive energies of 22 transition metals missed by 0.4 eV per atom on average, and a compound carries its elements' errors in proportion.", "The states at the Fermi level are averaged over about 0.1 eV.", "Our list of phases has no other structure of this formula, so none was compared."], "values": {"formation_energy_eV_per_atom": -0.721, "energy_above_hull_meV_per_atom": 20, "cohesive_energy_eV_per_atom": 6.6, "band_gap_eV": 0.0, "states_at_fermi_level_per_eV_per_atom": 0.34, "unenhanced_sommerfeld_coefficient_mJ_per_K2_per_mol_of_atoms": 0.79, "density_g_per_cm3": 11.53, "volume_Å3_per_atom": 13.51, "magnetic_order": "none", "formation_energy_with_spin_orbit_eV_per_atom": -0.71, "band_gap_with_spin_orbit_eV": 0.0, "states_at_fermi_level_with_spin_orbit_per_eV_per_atom": 0.33, "dimensions_of_bonding": 3, "is_polar": false, "nearest_neighbours_Å": {"B–C": 1.48, "Pt–B": 2.28, "La–C": 2.75}, "neighbours": {"La": "4 C at 2.75 Å, 10 B (8 at 3.12 and 2 at 3.89 Å), 8 Pt at 3.32 Å and 4 La at 3.88 Å", "Pt": "4 B at 2.28 Å, 4 Pt at 2.75 Å and 4 La at 3.32 Å [PtB₄ tetrahedron, angles 106 to 116°]", "B": "1 C at 1.48 Å and 4 Pt at 2.28 Å", "C": "2 B at 1.48 Å (180° apart) and 4 La at 2.75 Å"}, "lowest_mixture_of_other_formulas": [{"formula": "LaPt3B", "space_group": "P4mm", "share_of_atoms": 0.333, "formation_energy_eV_per_atom": -0.98, "structure_is_by_analogy": true}, {"formula": "LaPt2B", "space_group": "P6_222", "share_of_atoms": 0.267, "formation_energy_eV_per_atom": -1.006, "structure_is_from": "the Materials Project"}, {"formula": "LaB6", "space_group": "Pm-3m", "share_of_atoms": 0.233, "formation_energy_eV_per_atom": -0.628, "structure_is_from": "the Materials Project"}, {"formula": "C", "share_of_atoms": 0.167}], "energy_above_that_mixture_meV_per_atom": 20}, "measured": ["The measured superconducting critical temperature is 10.5 K (quoted by Durán et al., Physical Review B, 2006).", "Measured: band gap 0 eV (LuNi2B2C type, a metal, no gap)."], "structure": {"cell": {"a": 3.883, "c": 10.751}, "sites": [["La", "2a", 0, 0, 0], ["Pt", "4d", 0, 0.5, 0.25], ["B", "4e", 0, 0, 0.3619], ["C", "2b", 0, 0, 0.5]], "relaxed_in": "r²SCAN", "before_relaxation": {"source": "a calculated one from the Materials Project", "space_group": "I4/mmm", "cell": {"a": 3.899, "c": 10.788}, "sites": [["La", "2a", 0, 0, 0], ["Pt", "4d", 0, 0.5, 0.25], ["B", "4e", 0, 0, 0.3622], ["C", "2b", 0, 0, 0.5]]}}, "notes_on_the_results": {"notes": ["Through its 4 C, La shares edges with 4 La, and corners with 4 La (La–C–La 180°). That count leaves out Pt and B.", "The formation energy is relative to double hcp La, fcc Pt, α-rhombohedral B and graphite.", "The relaxed crystal is itself among the listed phases, one from the Materials Project, and the Materials Project or the COD lists a sample in its space group.", "No lower state came from starting with parallel spins."]}, "run_times": {"relaxation_and_ground_state": ["Our DFT code, r²SCAN single point, 5 runs (6 atoms): from 6 s (400 k-points, light settings) to 10 s (400 k-points, spin-polarised, light settings) on 4 vCPUs (AMD EPYC), summing to 43 s.", "Our DFT code, r²SCAN relaxation (6 atoms, 512 k-points, 5 steps): 11 s on 4 vCPUs (AMD EPYC).", "Our DFT code, r²SCAN relaxation (6 atoms, 1,125 k-points, 4 steps): 11 s on 16 vCPUs (AMD EPYC).", "Our DFT code, r²SCAN single point with band energies (6 atoms, 576 k-points, bands at 256 k-points): 14 s on 4 vCPUs (AMD EPYC).", "Our DFT code, r²SCAN single point with density of states (6 atoms, 243 k-points, 1,944-point k-mesh for the density of states): 12 s on 4 vCPUs (AMD EPYC).", "Our DFT code, r²SCAN+SOC single point with density of states (6 atoms, 243 k-points, 1,944-point k-mesh for the density of states): 11 s on 16 vCPUs (AMD EPYC).", "Together these used 11 vCPU-minutes."]}}